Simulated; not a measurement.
{"formula": "Tl2CeAg2Te4", "space_group": "C2/m", "property": "orbital make-up of the electronic states", "method": {"name": "r²SCAN+rVV10, with Löwdin's projections of the states", "program": "our DFT code", "known_error": "In our tests on 61 crystals, our DFT code and VASP agreed within 0.05 eV on a centre and 1 point on a share nine times in ten, but another choice of orbitals often changes a share by 10 to 60% of itself, and typically moves a centre by 0.1 eV, or by 0.3 for an early metal's d and 0.7 for a metal's p."}, "notes": ["Our DFT code projects the states on free atoms' orbitals, made orthogonal by Löwdin's method, and our own script averages over energy, so counts and shares are approximate.", "A shell's centre is the mean energy of the middle 80% of its filled states, over all its element's atoms, and its marks are the means around their 10% and 90% points. Its count includes its share of the bonds, so a formally empty shell has one too.", "The shares of the highest filled and the lowest empty state are means over any states that are degenerate with them. Those within 0.3 eV can differ, since a flatter band nearby can outweigh that state.", "The rest of the states lies in shells that aren't named, such as most elements' outer s, or in no orbital, as between the atoms. Most metals' empty p shells aren't projected on, so their neighbours' counts and shares take in part of that weight.", "The d shell of Ce is wide enough to take in part of the neighbours' states, so its weight in the filled states can be too high.", "These states are calculated without spin–orbit coupling, which would split Ce 4f, Te 5p and Tl 6p, and could mix or swap the make-up of the band edges.", "The remaining notes are on the crystal's structure and ground state.", "r²SCAN leaves the 4f electron of trivalent Ce at the Fermi level, which can make an insulator a metal. A partly filled 4f shell has several states in r²SCAN, and a calculation can end in one that is up to 0.1 eV per atom above the lowest.", "The ground state's two gaps alone don't show whether spin–orbit coupling has inverted the bands.", "r²SCAN+rVV10 puts Cu's and Ag's filled d levels too high, so such a compound's gap is typically 0.6 to 1.1 eV too narrow, and can close."], "caution": "The crystal's structure or ground state is in some doubt; see the notes after the results.", "structure": {"cell": {"a": 15.523, "b": 4.468, "c": 9.984, "beta": 128.14}, "sites": [["Tl", "4i", 0.3704, 0, 0.3001], ["Ag", "4i", 0.31, 0, 0.6252], ["Ce", "2a", 0, 0, 0], ["Te", "4i", 0.0743, 0, 0.3677], ["Te", "4i", 0.3383, 0, 0.9319]], "relaxed_in": "r²SCAN+rVV10", "starting_structure": "a calculated one, made by putting other elements into a structure from the Materials Project or the Crystallography Open Database and relaxing it with the learned potential PET-OMat"}, "values": {"filled_shells": {"Tl 6s": {"electrons_per_atom": 1.9, "centre_eV": -4.96, "lower_mark_eV": -6.4, "upper_mark_eV": -1.4}, "Tl 6p": {"electrons_per_atom": 1.1, "centre_eV": null, "lower_mark_eV": null, "upper_mark_eV": -1.2}, "Ag 4d": {"electrons_per_atom": 9.9, "centre_eV": -4.18, "lower_mark_eV": -4.8, "upper_mark_eV": -2.7}, "Ce 5d": {"electrons_per_atom": 2.2, "centre_eV": null, "lower_mark_eV": null, "upper_mark_eV": -1.1}, "Ce 4f": {"electrons_per_atom": 1.1, "centre_eV": -0.83, "lower_mark_eV": -1.8, "upper_mark_eV": -0.3}, "Te 5s": {"electrons_per_atom": 1.7, "centre_eV": -10.8, "lower_mark_eV": -11.5, "upper_mark_eV": -8.1}, "Te 5p": {"electrons_per_atom": 4.4, "centre_eV": -2.17, "lower_mark_eV": -4.8, "upper_mark_eV": -0.7}}, "shares_within_0.3_eV_of_the_valence_band_top_percent": {"Te 5p": 59, "Ce 4f": 18, "Ag 4d": 12, "Ce 5d": 4, "Tl 6s": 3, "Tl 6p": 2, "the rest": 2}, "shares_within_0.3_eV_of_the_conduction_band_bottom_percent": {"Ce 4f": 96, "Te 5p": 2, "Ce 5d": 1, "Tl 6p": 1}, "shares_of_the_highest_filled_state_percent": {"Te 5p": 59, "Ce 4f": 28, "Ag 4d": 12, "the rest": 1}, "shares_of_the_lowest_empty_state_percent": {"Ce 4f": 98, "Tl 6p": 1}}, "ground_state": {"method": "r²SCAN+rVV10", "program": "our DFT code", "energy_above_hull_meV_per_atom": 2, "magnetic_order": "none"}, "notes_on_the_results": {"notes": ["Part of Tl 6p lies far down, among the s bands, which pull its lower mark down to −10.9 eV, and can pull its centre too, which comes out at −4.09 eV, so neither is given as a value.", "Part of Ce 5d lies far down, among the s bands, which pull its lower mark down to −9.3 eV, and can pull its centre too, which comes out at −2.87 eV, so neither is given as a value.", "Energies are from the valence-band top, and states are counted down to −12 eV, or −17 for Tl 6s, Tl 6p, Ce 5d, Te 5s and Te 5p. A shell may have gaps between its marks, so its centre is a mean and needn't be a level. Weight in a distant band can pull a mark far out, and the centre too.", "The remaining notes are on the crystal's structure and ground state.", "Its Ce comes out tetravalent, with no moment, which is doubtful in a compound without N, O, F or Cl: in our tests Ce was trivalent in all 30 such compounds that had a gap and a measured structure, though most of their formulas ask for that. So the real crystal, if it exists, may have moments on Ce, and then a narrower gap or none, whatever the method's usual error."]}, "run_times": {"this_property": ["Our DFT code, r²SCAN+rVV10 single point with density of states (9 atoms, 7×7×7 k-mesh, 14×14×14 k-mesh for the density of states): 2.0 min on 16 vCPUs (Intel Xeon)."]}}